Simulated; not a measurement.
{"formula": "K2ZnSi2O6", "space_group": "C222_1", "property": "Seebeck coefficient against doping and temperature", "of": {"carriers": "electrons"}, "method": {"name": "Boltzmann equation at a constant relaxation time, on r²SCAN's bands with spin–orbit coupling", "program": "The DFT code and BoltzTraP2 26.3.1", "known_error": "In our only tests with gaps over 1 eV in r²SCAN, on three oxides and TiCoSb, whose gaps reach 2.2 eV, it fell short of all 14 measured coefficients, typically by a third. Our checks add no k-points between the lines that a note describes, so a value can occasionally be off by several times what they show, above all where many bands cross near an edge, as in a supercell."}, "notes": ["Each mass is that of one parabolic band with as many electrons and the same conductivity or Seebeck coefficient.", "The values without an axis are for grains of all orientations side by side.", "While one sign of carrier conducts, the coefficient depends on how the relaxation time changes with energy, and not on its length. The second set of values has scattering in proportion to the density of states, which in doped crystals missed measurements by more, nearly always falling short, and sometimes had the wrong sign.", "The highest power factor is sought among the dopings of 10¹⁷ to 10²¹ per cm³ that give the coefficient the carriers' own sign, and leave the Fermi level within 0.5 eV of the gap.", "Doping only moves the Fermi level in the static crystal's bands, which is crude at 10²¹ per cm³. Phonon drag and polarons are left out, and whether the crystal can be so doped or so heated isn't calculated.", "The remaining notes are on the crystal's structure and ground state.", "The gap in r²SCAN is typically 20 to 30% too narrow, by our tests."], "structure": {"cell": {"a": 6.297, "b": 9.543, "c": 10.438}, "sites": [["K", "8c", 0.1089, 0.1736, 0.4248], ["Zn", "4b", 0, 0.8057, 0.25], ["Si", "8c", 0.1528, 0.4835, 0.637], ["O", "4a", 0.4844, 0, 0], ["O", "4b", 0, 0.451, 0.25], ["O", "8c", 0.1385, 0.0794, 0.8765], ["O", "8c", 0.2006, 0.3208, 0.6644]], "relaxed_in": "r²SCAN", "starting_structure": "a measured one from the Crystallography Open Database"}, "values": {"net_doping_per_cm3": [1e+18, 1e+19, 1e+20, 1e+21], "seebeck_coefficient_microvolt_per_K": {"300 K": [-394, -204, -64, null], "600 K": [-484, -289, -117, null], "900 K": [-538, -341, -158, null]}, "seebeck_coefficient_with_scattering_by_density_of_states_microvolt_per_K": {"300 K": [-350, -164, -41, null], "600 K": [-438, -244, -82, null], "900 K": [-489, -293, -117, null]}, "seebeck_coefficient_by_axis_microvolt_per_K": {"a": {"300 K": [null, -204, -64, null], "600 K": [-484, -289, -117, null], "900 K": [-538, -341, -158, null]}, "b": {"300 K": [-394, -204, -64, null], "600 K": [-484, -289, -117, null], "900 K": [-538, -341, -159, null]}, "c": {"300 K": [null, null, -63, null], "600 K": [-484, -289, -117, null], "900 K": [-537, -341, -158, null]}}, "conductivity_over_relaxation_time_1e18_per_ohm_m_s": {"300 K": [0.06, 0.6, 5.8, null], "600 K": [0.059, 0.59, 5.7, null], "900 K": [0.057, 0.57, 5.6, null]}, "conductivity_over_relaxation_time_by_axis_1e18_per_ohm_m_s": {"a": {"300 K": [null, 0.59, 5.7, null], "600 K": [0.058, 0.57, 5.6, null], "900 K": [0.056, 0.56, 5.5, null]}, "b": {"300 K": [0.06, 0.6, 5.8, null], "600 K": [0.059, 0.59, 5.7, null], "900 K": [0.058, 0.58, 5.6, null]}, "c": {"300 K": [null, null, 5.8, null], "600 K": [0.059, 0.59, 5.7, null], "900 K": [0.058, 0.58, 5.6, null]}}, "fermi_level_above_the_conduction_band_bottom_eV": {"300 K": [-0.05, 0.02, 0.16, null], "600 K": [-0.16, -0.04, 0.15, null], "900 K": [-0.29, -0.11, 0.12, null]}, "conductivity_mass_in_electron_masses": {"300 K": [0.47, 0.47, 0.49, null], "600 K": [0.48, 0.48, 0.5, null], "900 K": [0.49, 0.49, 0.51, null]}, "seebeck_mass_in_electron_masses": {"300 K": [0.46, 0.46, 0.47, null], "600 K": [0.47, 0.47, 0.47, null], "900 K": [0.47, 0.47, 0.47, null]}, "highest_power_factor_over_relaxation_time_1e10_W_per_m_K2_s": {"300 K": 2.8, "600 K": 7.9, "900 K": 14}, "doping_at_that_power_factor_per_cm3": {"300 K": 3e+19, "600 K": 8e+19, "900 K": 1e+20}, "seebeck_coefficient_at_that_power_factor_microvolt_per_K": {"300 K": -128, "600 K": -134, "900 K": -133}, "gap_of_these_bands_eV": 4.69}, "ground_state": {"method": "r²SCAN", "program": "dft", "energy_above_hull_meV_per_atom": 0, "magnetic_order": "none"}, "notes_on_the_results": {"notes": ["The bands have a gap of 4.69 eV, against a gap of 4.69 eV without spin–orbit coupling.", "Within 0.3 eV of their bottom, the conduction bands have minima at Γ (one valley).", "The sums count the calculated bands' states within 1.2 eV of the band edges, with BoltzTraP2's limit on the Fermi function's argument (fd._FD_XMAX) set to 60. For the second set, our script finds the mean squared velocity at each energy in bins of 0.005 meV, on up to eight randomly shifted k-meshes.", "BoltzTraP2 interpolated the bands from 247 k-points that symmetry leaves distinct, and misses further points near the edges by about 1 meV. The crystal's lattice planes lie up to 10.4 Å apart, so each k-point near a band edge was put on a line of 12 across the zone, at right angles to those planes. As a check, the sums were repeated with lines of half as many, and with a Fourier series that is smoother from one line to the next, each time with other random shifts. That changes the given tables of Seebeck coefficients and conductivities by 5% or less, with a coefficient's size taken as at least 86 μV/K and at most 500. Any that it changes by over 5%, or doesn't give, is null, as is an axis's coefficient wherever its conductivity is. So is any mass or power factor that rests on one, or itself changes by over 10%, or whose best doping isn't settled.", "A Seebeck coefficient is also null where the Fermi level would lie over 0.5 eV beyond the gap, which wasn't calculated."]}, "run_times": {"this_property": ["r²SCAN+SOC single point with band energies, 3 runs (22 atoms, 32 k-points): from 34 s (bands at 25 k-points) to 2.2 min (bands at 64 k-points) on 16 vCPUs (Intel Xeon), summing to 3.6 min.", "r²SCAN+SOC single point with band energies (22 atoms, 32 k-points, bands at 164 k-points): 2.3 min on 16 vCPUs (Intel Xeon).", "BoltzTraP2, band interpolation and Boltzmann transport, 3 runs (22 atoms, 28 bands): from 35 s (247 irreducible k-points) to 38 s (167 irreducible k-points) on 4 vCPUs (AMD EPYC), summing to 1.9 min.", "BoltzTraP2, band interpolation and search for valleys (22 atoms, 28 bands, 89 irreducible k-points): 2 s on 4 vCPUs (AMD EPYC).", "Together these used 1.7 vCPU-hours."]}}